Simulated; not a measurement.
{"formula": "Fe4Co2SnSi", "space_group": "P-4m2", "property": "relaxed structure and formation energy", "method": {"name": "r²SCAN", "program": "dft", "known_error": "On magnetic metals in our tests, it missed measured formation enthalpies by 0.08 eV per atom and volumes by 2% on average. Its competing phases and elements may have used any of our builds. Put on one zero, their energies agreed within 0.13 meV per atom in nine of ten, but about one magnetic run in fifty ended in another state."}, "notes": ["A learned potential took the relaxation's first steps, and DFT finished it. No distortion of lower symmetry was looked for, except any that an order of spins or orbitals brings, so the crystal may be unstable against one.", "The values with spin–orbit coupling rest on a further run, with no atom moved and the spins started along c. All the others leave it out.", "The hull is built from a list of measured and predicted phases of these elements, in the same method. Most of those were relaxed by a learned potential and then loosely by DFT, which in a few left the potential's cell as it was.", "In our tests the cohesive energies of 22 transition metals missed by 0.4 eV per atom on average, and a compound carries its elements' errors in proportion.", "The states at the Fermi level are averaged over about 0.1 eV.", "A label such as Fe1 counts that element's sites, in the structure's order.", "Our list of phases has no other structure of this formula, so none was compared.", "r²SCAN puts the magnetic metals Cr, Fe and Co too low in energy beside many of their compounds, so one that has been made can seem unstable, most of all where that element is among its competing phases. In our tests, the formation energies of CoSb, Co₂P, Zr₂Co, HfCo₂, FeGe, FeSi and Cr₃Si lay about 0.1 to 0.2 eV per atom above measured ones, but those of Pt's alloys with Cr or Fe (CrPt₃, FePt, FePt₃ and Fe₃Pt) lay about as far below. r²SCAN puts grey tin, the reference for Sn, about 0.1 eV per atom too far below white tin, the metal (against the real difference in Mehl et al., arXiv:2010.07168). So a metal's formation energy can be about 0.1 eV too high for each Sn atom, as our fit to measured intermetallics also finds, with a wide scatter. That changes its energy above the hull only where elemental Sn is a competing phase.", "r²SCAN can give a metal moments that are too large, or that the real one lacks, and can choose the wrong order."], "values": {"formation_energy_eV_per_atom": -0.092, "energy_above_hull_meV_per_atom": 136, "cohesive_energy_eV_per_atom": 4.6, "band_gap_eV": 0.0, "states_at_fermi_level_per_eV_per_atom": 0.64, "unenhanced_sommerfeld_coefficient_mJ_per_K2_per_mol_of_atoms": 1.5, "density_g_per_cm3": 8.38, "volume_Å3_per_atom": 12.09, "magnetic_order": "ferromagnetic", "kind_of_order_is_decided_in_this_method": true, "net_moment_μB_per_formula_unit": 12.03, "formation_energy_with_spin_orbit_eV_per_atom": -0.092, "band_gap_with_spin_orbit_eV": 0.0, "states_at_fermi_level_with_spin_orbit_per_eV_per_atom": 0.65, "dimensions_of_bonding": 3, "is_polar": false, "nearest_neighbours_Å": {"Co–Si": 2.43, "Fe–Co": 2.43, "Fe–Fe": 2.44, "Fe–Sn": 2.57}, "neighbours": {"Fe1": "4 Fe at 2.57 Å, 4 Co at 2.58 Å, 4 Sn at 2.87 Å and 2 Si at 2.93 Å", "Fe2": "4 Co at 2.43 Å, 4 Fe at 2.44 Å, 4 Si at 2.87 Å and 2 Sn at 2.93 Å", "Fe3": "4 Fe (2 at 2.44 and 2 at 2.57 Å), 2 Si at 2.44 Å, 2 Sn at 2.57 Å and 5 Co (1 at 2.70 and 4 at 2.87 Å)", "Co": "9 Fe at 2.43 to 2.87 Å, 2 Si at 2.43 Å and 2 Sn at 2.58 Å", "Sn": "10 Fe (4 at 2.57, 4 at 2.87 and 2 at 2.93 Å) and 4 Co at 2.58 Å", "Si": "4 Co at 2.43 Å and 10 Fe (4 at 2.44, 4 at 2.87 and 2 at 2.93 Å)"}, "shortest_distances_of_other_pairs_Å": {"Co–Co": 3.93}, "lowest_mixture_of_other_formulas": [{"formula": "Fe3Co3Si2", "space_group": "R3m", "share_of_atoms": 0.439, "formation_energy_eV_per_atom": -0.383, "structure_is_from": "the Materials Project"}, {"formula": "Fe5Co2", "space_group": "R-3m", "share_of_atoms": 0.299, "formation_energy_eV_per_atom": -0.146, "structure_is_from": "Alexandria"}, {"formula": "Fe8Si", "space_group": "C2/m", "share_of_atoms": 0.137, "formation_energy_eV_per_atom": -0.115, "structure_is_from": "our own calculations"}, {"formula": "Sn", "share_of_atoms": 0.125}], "energy_above_that_mixture_meV_per_atom": 136}, "structure": {"cell": {"a": 4.063, "c": 5.857}, "sites": [["Fe", "1a", 0, 0, 0], ["Fe", "1c", 0.5, 0.5, 0.5], ["Fe", "2g", 0, 0.5, 0.2688], ["Co", "2g", 0, 0.5, 0.7289], ["Sn", "1b", 0.5, 0.5, 0], ["Si", "1d", 0, 0, 0.5]], "relaxed_in": "r²SCAN", "before_relaxation": {"source": "a calculated one from the Open Quantum Materials Database", "space_group": "P-4m2", "cell": {"a": 4.049, "c": 5.86}, "sites": [["Fe", "1a", 0, 0, 0], ["Fe", "1c", 0.5, 0.5, 0.5], ["Fe", "2g", 0, 0.5, 0.2698], ["Co", "2g", 0, 0.5, 0.7309], ["Sn", "1b", 0.5, 0.5, 0], ["Si", "1d", 0, 0, 0.5]]}}, "notes_on_the_results": {"notes": ["The formation energy is relative to ferromagnetic bcc Fe, ferromagnetic fcc Co (lower in r²SCAN than its usual form), grey Sn and diamond Si."]}, "run_times": {"relaxation_and_ground_state": ["The learned potential PET-OMat, first guess at the structure, which DFT may not use (8 atoms): 14 s on 4 vCPUs (AMD EPYC).", "r²SCAN single point, 20 runs (8 atoms): from 9 s (96 k-points, spin-polarised) to 51 s (864 k-points, spin-polarised) on 4 vCPUs, summing to 6.7 min.", "r²SCAN single point, 8 runs (16 atoms, spin-polarised): from 14 s (196 k-points, light settings) to 82 s (567 k-points) on 16 vCPUs, summing to 5.0 min.", "r²SCAN relaxation, 5 runs (spin-polarised): from 15 s (8 atoms, 392 k-points, 6 steps) to 64 s (16 atoms, 200 k-points, 7 steps) on 16 vCPUs, summing to 2.5 min.", "r²SCAN single point with band energies (8 atoms, 864 k-points, bands at 205 k-points, spin-polarised): 24 s on 16 vCPUs (Intel Xeon).", "r²SCAN single point with density of states (8 atoms, 245 k-points, 1,960-point k-mesh for the density of states, spin-polarised): 14 s on 16 vCPUs (AMD EPYC).", "r²SCAN+SOC single point with density of states (8 atoms, 245 k-points, 1,960-point k-mesh for the density of states): 38 s on 16 vCPUs (AMD EPYC).", "Together these used 2.8 vCPU-hours."]}}